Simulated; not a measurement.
{"formula": "LiZnH3", "space_group": "P2_1/m", "property": "spin–orbit splittings at the band edges", "method": {"name": "r²SCAN with spin–orbit coupling", "program": "dft", "known_error": "In our tests on 11 semiconductors with no atom heavier than tellurium, r²SCAN's split-off energies were typically 5% under the measured ones (in Carrier and Wei, arXiv:cond-mat/0403409), while its gaps are usually too narrow, and its spin splittings have had only one test against measurement (Sakano et al., arXiv:1205.3005)."}, "notes": ["The bands, and so the gap, were made self-consistent with spin–orbit coupling, with no atom moved.", "The crystal has an inversion, which with time reversal keeps every level twofold, so no band's spins are split.", "Coordinates of k are in the reciprocal axes of the conventional cell.", "The remaining notes are on the crystal's structure and ground state.", "The gap in r²SCAN+rVV10 is typically 20 to 30% too narrow, by our tests."], "structure": {"cell": {"a": 5.202, "b": 2.81, "c": 6.759, "beta": 97.02}, "sites": [["Li", "2e", 0.1872, 0.25, 0.1475], ["Zn", "2e", 0.2958, 0.25, 0.708], ["H", "2e", 0.0721, 0.25, 0.8601], ["H", "2e", 0.5845, 0.25, 0.824], ["H", "2e", 0.7531, 0.25, 0.4367]], "relaxed_in": "r²SCAN+rVV10", "starting_structure": "a calculated one from the Alexandria database"}, "values": {"r²SCAN_gap_without_the_coupling_eV": 3.78, "r²SCAN_gap_with_the_coupling_eV": 3.78, "valence_top_at": "near k = (0, 0.46, 0)", "conduction_bottom_at": "near k = (0.06, 0.46, −0.17)", "valence_spin_splitting_meV": 0, "valence_spin_splitting_coefficient_α_eV_Å": 0, "conduction_spin_splitting_meV": 0, "conduction_spin_splitting_coefficient_α_eV_Å": 0}, "ground_state": {"method": "r²SCAN+rVV10", "program": "dft", "energy_above_hull_meV_per_atom": 41, "magnetic_order": "none"}, "notes_on_the_results": {"notes": ["Without the coupling, neither edge is a threefold level that lies clear of the other bands, so no split-off energy is given."]}, "run_times": {"this_property": ["r²SCAN single point, 2 runs (10 atoms): 4 s (96 k-points) and 11 s (360 k-points) on 4 vCPUs (Intel Xeon).", "r²SCAN single point with band energies, 4 runs (10 atoms, 96 k-points): from 7 s (bands at 8 k-points) to 12 s (bands at 193 k-points) on 4 vCPUs (Intel Xeon), summing to 36 s.", "r²SCAN+SOC single point with band energies (10 atoms, 96 k-points, with a search for the band edges over many further k-points): 4 s on 16 vCPUs (Intel Xeon).", "Together these used 4.5 vCPU-minutes."]}}